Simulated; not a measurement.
{"material": "amorphous SiO₂/largely crystalline HfO₂ with an oxide layer of 50% Al and 50% W", "family": "dipole layers between amorphous silica and largely crystalline hafnia", "design": {"dopant": "Al", "codopant": "W", "share": 50}, "added_cations_1e14_per_cm2": {"Al": 3.63, "W": 3.63}, "method": "Learned potentials made this structure. NEP89 quenched the two films, and PET-MAD relaxed them, and then, with every mass set to 25 u, melted the middle of the stack at 5000 K, held it at 3200 K for 4.5 ps, cooled it to 1400 K in 9 ps and then to 100 K, and relaxed it. r²SCAN at 500 eV (PAW, Γ point, dipole correction) then relaxed it for up to 12 steps, towards 0.12 eV/Å. Atoms tagged 0 stayed where the potentials put them, and those tagged 2 moved as one body. The undoped stacks' and crystalline oxides' values were calculated beforehand in the DFT code, with the same PAW files. A threshold shift is the vacuum step of a blank, which is the same stack with a layer of HfO₂, less this stack's.", "check_against_measurements": "This method missed its check: for six elements, differences between mean shifts were 0.32 V off, where 0.25 was allowed and predicting no change gives 0.44. That supports a large change's direction, and not its size. The other quantities are unchecked. Measured with Al alone, in other stacks: +40 mV for each 10¹⁴/cm² (Suarez-Segovia et al., IEEE Electron Device Letters), and +0.12 V for 0.56 nm of its oxide (Zheng et al., IEEE Transactions on Electron Devices, 2022). No measured shift was compared for W.", "limits": "There is no silicon channel, gate metal or fixed charge, and the layer was put at the interface by hand. The potentials have no explicit long-range electrostatics. PET-MAD's energies favour large dipoles more than r²SCAN's do, so it probably exaggerates differences between layers. The slab's free faces can set its gap. The melt's height is fixed by an assumed volume for each oxide, which the added thickness mostly repeats.", "note": "This is one small glass. Its step scatters from glass to glass by 0.6 to 1.2 V, depending on the layer, so only the mean of many is a prediction. A state's shares are as the DFT code divides it among the atoms, and another division would give other shares.", "zero_of_the_shifts": "The blank only adds HfO₂ to HfO₂, which should shift nothing, yet its vacuum step lies 0.26 ± 0.05 V from that of the stack with no layer, for an unknown cause. So the zero of these shifts is unsure by about that much, and those from the blank were mostly more negative than the measured ones.", "threshold_shift_of_all_cells_V": {"mean": 0.095, "standard_error": 0.073, "cells": 124, "mean_from_the_stack_with_no_layer": 0.362}, "r2SCAN": {"vacuum_step_hafnia_less_silica_eV": -1.896, "slab_gap_eV": 3.316, "highest_filled_state_shares": {"O": 0.97, "Si": 0.0, "Hf": 0.0, "Al": 0.01, "W": 0.02}, "lowest_empty_state_shares": {"O": 0.41, "Si": 0.0, "Hf": 0.08, "Al": 0.01, "W": 0.5}, "threshold_shift_V": 0.042, "largest_force_left_eV_per_angstrom": 0.099, "dopants": {"Al": {"effective_coordination_number": 3.95, "oxygen_bond_angstrom": 1.771, "share_of_its_oxygens_on_Si": 0.07, "share_of_its_oxygens_on_Hf": 0.43}, "W": {"effective_coordination_number": 4.19, "oxygen_bond_angstrom": 1.814, "share_of_its_oxygens_on_Si": 0.05, "share_of_its_oxygens_on_Hf": 0.47}}, "Si_O_Si_bridges": 47, "oxygens_on_one_Si": 2, "O_O_bonds": 0}, "structure_from_the_learned_potentials": {"cell_angstrom": [10.5, 10.5, 30.0], "elements": "O O O O O O O O O O Si O O Si O Si O Si Si Si O O Si O Si Si O O O O O O O O O Si Si Si Si O O O O Si Si Si Si O O O O O O Si O Si Si Si O Si Si O O O Si O O O O O O O Hf O O Hf O O O Hf Hf O Hf O Hf Hf Hf Hf O Hf O O Hf O O O Hf Hf Hf O O O O O O O O O O O O Hf Hf O Hf Hf O O O Hf O O Hf O O O O O Hf O O O O O O Hf O O Hf O O O O Hf O Al O O O O O O O O Al O O W O Al W W O Al O O W O O O", "tags": "00000010100110011001011100111000000101111111001101010010101110101011111111121122221111221121212211222221111222121122121111112121212212212211222211111111111111111111111111", "positions_angstrom": [[5.554, 1.892, 6.391], [6.562, 4.452, 5.883], [10.26, 9.547, 7.829], [0.335, 1.472, 8.947], [4.855, 10.169, 7.756], [3.696, 0.195, 5.415], [9.741, 4.37, 11.79], [0.95, 10.071, 5.502], [1.643, 8.678, 12.246], [6.982, 8.707, 7.857], [5.445, 3.518, 6.685], [3.222, 7.01, 13.458], [4.788, 0.875, 11.691], [2.313, 3.588, 6.319], [0.058, 5.784, 8.094], [3.755, 6.598, 9.592], [10.034, 3.112, 14.675], [0.138, 5.9, 6.48], [1.889, 1.726, 8.551], [4.481, 7.401, 12.524], [4.656, 7.613, 8.661], [2.228, 6.752, 9.069], [1.669, 7.554, 13.412], [7.998, 3.72, 9.789], [2.177, 0.62, 5.875], [10.296, 10.442, 9.157], [7.19, 4.186, 12.218], [2.114, 0.774, 12.138], [8.625, 1.982, 11.691], [8.821, 9.131, 5.798], [3.919, 3.954, 6.228], [5.776, 3.847, 8.275], [0.394, 7.495, 6.13], [2.238, 0.575, 7.484], [6.264, 9.827, 5.615], [5.71, 10.037, 11.651], [7.304, 8.705, 6.243], [3.486, 1.644, 12.314], [0.933, 5.849, 9.452], [0.49, 6.442, 13.072], [8.879, 10.489, 9.941], [6.491, 5.763, 10.284], [3.919, 7.226, 11.039], [2.93, 3.726, 10.327], [7.601, 5.665, 6.325], [6.919, 4.729, 9.079], [8.687, 0.384, 11.527], [5.044, 8.93, 12.647], [7.612, 5.646, 7.948], [3.916, 4.938, 9.768], [9.173, 5.46, 5.879], [10.048, 10.376, 12.281], [2.057, 3.175, 7.866], [10.387, 9.056, 6.286], [0.963, 9.872, 10.135], [5.102, 0.3, 6.271], [6.928, 5.754, 11.884], [5.566, 8.991, 8.621], [1.467, 4.448, 10.14], [1.076, 10.081, 11.744], [8.416, 3.52, 11.371], [7.103, 7.134, 5.788], [5.757, 6.421, 12.758], [1.957, 2.213, 5.453], [9.908, 5.987, 11.942], [1.336, 4.87, 5.969], [5.769, 9.483, 10.13], [8.363, 6.532, 12.16], [3.352, 3.224, 11.83], [10.46, 6.56, 10.526], [2.9, 2.132, 9.762], [7.272, 10.298, 12.068], [4.743, 2.993, 19.137], [4.856, 1.755, 16.741], [4.649, 9.709, 20.622], [1.318, 7.24, 23.053], [8.391, 7.856, 17.339], [8.328, 4.352, 20.691], [8.317, 5.874, 24.528], [10.068, 4.575, 24.157], [4.82, 1.991, 23.056], [4.82, 5.872, 24.525], [10.097, 5.571, 20.493], [10.075, 1.75, 19.043], [1.262, 3.038, 19.163], [8.305, 8.13, 19.367], [6.566, 9.824, 24.155], [6.57, 4.578, 24.156], [1.025, 3.064, 17.077], [6.534, 0.182, 20.512], [6.566, 8.351, 22.763], [1.307, 4.443, 20.678], [1.317, 1.989, 23.057], [1.378, 6.95, 20.936], [1.316, 8.68, 24.578], [8.316, 0.622, 24.532], [4.64, 8.351, 18.994], [9.937, 0.343, 20.446], [10.066, 9.826, 24.156], [3.069, 3.101, 22.771], [10.068, 3.101, 22.769], [8.315, 8.681, 24.575], [4.821, 3.431, 24.582], [2.955, 4.022, 15.304], [1.123, 9.676, 20.417], [4.889, 6.946, 20.726], [4.801, 1.736, 20.808], [4.814, 0.622, 24.527], [10.068, 8.351, 22.766], [3.068, 8.352, 22.765], [2.964, 6.969, 18.916], [8.317, 7.239, 23.05], [3.063, 5.599, 20.436], [8.216, 1.682, 20.862], [4.817, 7.24, 23.051], [3.069, 4.575, 24.158], [1.385, 1.726, 20.874], [1.318, 5.87, 24.526], [6.55, 9.055, 19.234], [6.596, 5.432, 20.566], [10.1, 7.054, 19.137], [2.935, 9.527, 18.718], [1.318, 8.146, 19.054], [3.056, 4.087, 18.96], [8.319, 3.432, 24.582], [8.345, 9.634, 20.868], [10.065, 5.822, 22.57], [9.08, 8.366, 15.169], [8.318, 1.989, 23.057], [2.573, 0.209, 16.057], [1.317, 3.429, 24.585], [3.06, 0.573, 22.571], [4.838, 4.385, 20.642], [3.068, 5.824, 22.571], [10.063, 0.573, 22.572], [2.946, 0.323, 20.457], [4.817, 8.68, 24.579], [6.565, 0.574, 22.571], [8.402, 2.956, 19.17], [3.108, 1.546, 18.769], [1.315, 0.621, 24.53], [6.569, 5.823, 22.568], [6.57, 3.102, 22.768], [3.066, 9.827, 24.156], [6.567, 4.079, 18.797], [3.523, 0.351, 17.42], [10.047, 4.252, 18.887], [0.635, 8.752, 17.25], [7.262, 5.804, 15.971], [7.003, 6.429, 18.848], [3.812, 1.757, 13.912], [6.604, 1.429, 18.802], [9.941, 5.536, 16.106], [5.094, 7.021, 17.316], [6.206, 0.628, 17.252], [4.944, 4.296, 17.035], [5.594, 3.801, 14.509], [6.132, 5.593, 17.336], [7.644, 0.075, 16.442], [1.341, 9.591, 15.832], [4.297, 2.966, 15.232], [10.044, 3.701, 16.263], [9.288, 9.821, 18.569], [8.782, 6.818, 15.966], [10.325, 0.103, 15.749], [5.012, 9.879, 17.502], [9.151, 9.566, 16.608], [8.274, 6.874, 20.989], [8.532, 3.046, 17.05], [1.401, 8.265, 14.783]]}, "structure_after_r2SCAN": {"cell_angstrom": [10.5, 10.5, 30.0], "elements": "O O O O O O O O O O Si O O Si O Si O Si Si Si O O Si O Si Si O O O O O O O O O Si Si Si Si O O O O Si Si Si Si O O O O O O Si O Si Si Si O Si Si O O O Si O O O O O O O Hf O O Hf O O O Hf Hf O Hf O Hf Hf Hf Hf O Hf O O Hf O O O Hf Hf Hf O O O O O O O O O O O O Hf Hf O Hf Hf O O O Hf O O Hf O O O O O Hf O O O O O O Hf O O Hf O O O O Hf O Al O O O O O O O O Al O O W O Al W W O Al O O W O O O", "tags": "00000010100110011001011100111000000101111111001101010010101110101011111111121122221111221121212211222221111222121122121111112121212212212211222211111111111111111111111111", "positions_angstrom": [[5.554, 1.892, 6.391], [6.562, 4.452, 5.883], [10.26, 9.547, 7.829], [0.335, 1.472, 8.947], [4.855, 10.169, 7.756], [3.696, 0.195, 5.415], [9.691, 4.398, 11.861], [0.95, 10.071, 5.502], [1.55, 8.789, 12.445], [6.982, 8.707, 7.857], [5.445, 3.518, 6.685], [3.139, 7.117, 13.55], [4.7, 0.879, 11.705], [2.313, 3.588, 6.319], [0.058, 5.784, 8.094], [3.734, 6.618, 9.604], [9.197, 2.93, 15.105], [0.138, 5.9, 6.48], [1.889, 1.726, 8.551], [4.386, 7.436, 12.55], [4.656, 7.613, 8.661], [2.21, 6.76, 9.07], [1.555, 7.603, 13.545], [7.994, 3.753, 9.822], [2.177, 0.62, 5.875], [10.296, 10.442, 9.157], [7.128, 4.23, 12.245], [1.991, 0.846, 12.07], [8.556, 2.015, 11.704], [8.821, 9.131, 5.798], [3.919, 3.954, 6.228], [5.776, 3.847, 8.275], [0.394, 7.495, 6.13], [2.238, 0.575, 7.484], [6.264, 9.827, 5.615], [5.644, 10.054, 11.645], [7.304, 8.705, 6.243], [3.387, 1.646, 12.298], [0.915, 5.859, 9.46], [0.438, 6.477, 13.086], [8.859, 10.54, 9.921], [6.454, 5.775, 10.27], [3.809, 7.243, 11.07], [2.908, 3.744, 10.339], [7.601, 5.665, 6.325], [6.919, 4.729, 9.079], [8.615, 0.424, 11.5], [4.982, 8.953, 12.648], [7.612, 5.646, 7.948], [3.899, 4.954, 9.791], [9.173, 5.46, 5.879], [9.948, 10.407, 12.288], [2.057, 3.175, 7.866], [10.387, 9.056, 6.286], [0.896, 9.82, 10.18], [5.102, 0.3, 6.271], [6.865, 5.795, 11.872], [5.566, 8.991, 8.621], [1.444, 4.457, 10.153], [0.978, 10.113, 11.778], [8.369, 3.56, 11.413], [7.103, 7.134, 5.788], [5.671, 6.442, 12.743], [1.957, 2.213, 5.453], [9.858, 6.02, 11.957], [1.336, 4.87, 5.969], [5.725, 9.492, 10.133], [8.305, 6.567, 12.135], [3.305, 3.236, 11.854], [10.435, 6.559, 10.538], [2.891, 2.15, 9.768], [7.201, 10.34, 12.043], [3.922, 3.054, 19.568], [4.252, 1.59, 16.956], [3.841, 9.724, 21.039], [0.507, 7.262, 23.483], [7.691, 7.803, 17.738], [7.518, 4.36, 21.164], [7.506, 5.896, 24.959], [9.257, 4.597, 24.588], [4.009, 2.013, 23.486], [4.009, 5.893, 24.955], [9.284, 5.582, 20.938], [9.264, 1.743, 19.473], [0.43, 3.086, 19.58], [7.534, 8.126, 19.761], [5.755, 9.845, 24.585], [5.76, 4.6, 24.586], [0.204, 3.076, 17.5], [5.738, 0.178, 20.941], [5.755, 8.373, 23.193], [0.486, 4.468, 21.127], [0.506, 2.011, 23.488], [0.55, 6.982, 21.379], [0.505, 8.702, 25.008], [7.505, 0.644, 24.963], [3.815, 8.368, 19.425], [9.175, 0.336, 20.866], [9.255, 9.847, 24.586], [2.258, 3.122, 23.202], [9.257, 3.123, 23.2], [7.504, 8.702, 25.005], [4.01, 3.453, 25.013], [2.391, 3.657, 15.53], [0.379, 9.704, 20.884], [4.085, 6.97, 21.16], [3.99, 1.758, 21.248], [4.003, 0.643, 24.958], [9.257, 8.372, 23.196], [2.257, 8.374, 23.196], [2.11, 7.043, 19.39], [7.506, 7.261, 23.481], [2.229, 5.644, 20.876], [7.414, 1.689, 21.302], [4.006, 7.261, 23.482], [2.258, 4.597, 24.588], [0.616, 1.765, 21.268], [0.507, 5.892, 24.956], [5.761, 9.024, 19.687], [5.799, 5.454, 21.006], [9.322, 7.026, 19.566], [2.121, 9.58, 19.102], [0.465, 8.221, 19.448], [2.218, 4.126, 19.417], [7.508, 3.454, 25.013], [7.568, 9.657, 21.238], [9.254, 5.844, 23.001], [8.34, 8.249, 15.532], [7.507, 2.01, 23.488], [1.876, 0.136, 16.396], [0.506, 3.45, 25.016], [2.249, 0.595, 23.002], [4.022, 4.428, 21.07], [2.257, 5.846, 23.002], [9.252, 0.594, 23.003], [2.181, 0.379, 20.848], [4.006, 8.701, 25.009], [5.754, 0.595, 23.002], [7.591, 2.956, 19.631], [2.434, 1.563, 19.108], [0.504, 0.642, 24.96], [5.758, 5.845, 22.998], [5.76, 3.124, 23.199], [2.255, 9.848, 24.586], [5.784, 4.073, 19.279], [2.8, 0.336, 17.772], [9.22, 4.254, 19.343], [-0.034, 8.583, 17.466], [6.399, 5.8, 16.402], [6.245, 6.397, 19.249], [3.609, 1.65, 13.928], [5.826, 1.388, 19.224], [9.09, 5.444, 16.421], [4.235, 6.941, 17.822], [5.533, 0.526, 17.678], [4.156, 4.199, 17.555], [5.106, 3.742, 14.994], [5.31, 5.544, 17.794], [7.056, -0.036, 17.005], [0.751, 9.424, 16.058], [3.811, 2.719, 15.421], [9.202, 3.623, 16.65], [8.812, 9.656, 19.011], [7.938, 6.736, 16.36], [9.688, -0.093, 15.98], [4.268, 9.837, 17.947], [8.571, 9.429, 16.966], [7.46, 6.908, 21.408], [7.713, 3.01, 17.503], [1.143, 8.187, 14.961]]}, "run_times": ["melt and quench of 2 cells with the learned potential PET-MAD, 64 runs (170 atoms): 2,884 to 5,459 s each on 4 vCPUs (AMD EPYC).", "r²SCAN relaxation, 127 runs (170 atoms): 126 to 1,342 s each on 16 vCPUs (AMD EPYC, Intel Xeon).", "HSE06 single point, 4 runs (170 atoms): 478 to 1,537 s each on 16 vCPUs (AMD EPYC, Intel Xeon)."]}